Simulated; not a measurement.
{"formula": "CaLaNiAu", "space_group": "Amm2", "property": "electric field gradients and quadrupole couplings", "method": {"name": "r²SCAN", "program": "our DFT code", "known_error": "These runs use's own PAW data, which differ from the ground state's."}, "notes": ["The gradients are for atoms at rest. Vzz is the tensor's principal value of largest size. A coupling is the size of eQVzz/h, for the isotope's tabulated quadrupole moment Q (Stone, IAEA, INDC(NDS)-0833, 2021).", "Spin–orbit coupling is left out, which can move the gradients at and beside Au. In our tests it moved some heavy elements' by next to nothing, and Bi's in Bi₂Se₃ by over half."], "caution": "Some of these results are doubtful; see the notes after them.", "values": {"sites": {"Ca": {"Vzz_1e21_V_per_m2": -0.77, "asymmetry": 0.93, "isotope": "43Ca", "quadrupole_coupling_size_MHz": 0.765, "highest_NQR_line_MHz": 0.148}, "La": {"Vzz_1e21_V_per_m2": -3.13, "asymmetry": 0.88, "isotope": "139La", "quadrupole_coupling_size_MHz": 15.6, "highest_NQR_line_MHz": 3.07}, "Ni": {"Vzz_1e21_V_per_m2": -4.22, "asymmetry": 0.96, "isotope": "61Ni", "quadrupole_coupling_size_MHz": 16.5, "highest_NQR_line_MHz": 9.46}, "Au": {"Vzz_1e21_V_per_m2": 12.4, "asymmetry": 0.62, "Vzz_axis": "along b", "isotope": "197Au", "quadrupole_coupling_size_MHz": 164, "highest_NQR_line_MHz": 87.3}}}, "structure": {"cell": {"a": 4.223, "b": 4.053, "c": 11.357}, "sites": [["Ca", "2a", 0, 0, 0], ["La", "2b", 0.5, 0, 0.2803], ["Ni", "2a", 0, 0, 0.721], ["Au", "2b", 0.5, 0, 0.5692]], "relaxed_in": "r²SCAN", "starting_structure": "a calculated one from the Alexandria database"}, "ground_state": {"method": "r²SCAN", "program": "our DFT code", "energy_above_hull_meV_per_atom": 58, "magnetic_order": "none"}, "notes_on_the_results": {"notes": ["By Löwdin's projections in our DFT code, Au's d orbitals hold 9.64 electrons, and dxy + dx²−y² − (dxz + dyz)/2 − dz² is −0.01, with z along the axis of Vzz. These counts move charge from anions to cations, so they compare only between sites with like neighbours, and to about 0.03 electron. A positive imbalance makes Vzz more positive, but uneven p orbitals, which aren't counted, often outweigh it.", "The gradient at Au is less sure than the known error says. Those of linear gold(I) were 11 to 38% too small, and those of square-planar gold(III) up to 1.9 mm/s off, most of all where the measured one is near zero.", "The gradient at Ni is less sure than the known error says. In our repeats of gradients over 0.3 × 10²¹ V/m² that passed our other checks, our DFT code's and VASP's sizes differed by over a quarter at 17 of 48 sites of Ni, against 4% of the sites of most other elements.", "At Ca, La and Ni, a coarser mesh of k-points may change the gradient by up to a quarter, or by 0.04 × 10²¹ V/m² where it is small.", "Where the asymmetry is near 1, Vzz's sign and axis say little."]}, "run_times": {"this_property": ["Our DFT code, r²SCAN single point with electric field gradients (4 atoms, 11,172 k-points): 1.8 min on 16 vCPUs (Intel Xeon).", "Our DFT code, r²SCAN single point with electric field gradients on a coarser k-mesh as a check (4 atoms, 4,200 k-points): 5.4 min on 4 vCPUs (Intel Xeon).", "Our DFT code, r²SCAN single point (4 atoms, 2,112 k-points): 56 s on 4 vCPUs (AMD EPYC).", "Together these used 54 vCPU-minutes."]}}